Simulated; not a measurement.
{"formula": "Y7CoI12", "space_group": "R-3", "property": "effective masses", "method": {"name": "r²SCAN+rVV10 without spin–orbit coupling or phonons, as the bare bands' conductivity masses, averaged over each edge's carriers at 300 K", "program": "The DFT code and BoltzTraP2 26.3.1", "known_error": "We have no test on the edges of a gap that may lie between d levels, whose masses depend strongly on the functional."}, "notes": ["A carrier's mass is the harmonic mean over directions.", "The distance to the next band is the least at one k-point, among the states within 0.1 eV of the edge.", "Coordinates of k are in the reciprocal axes of the conventional cell."], "caution": "Some of these results are doubtful; see the notes after them.", "structure": {"cell": {"a": 15.338, "c": 10.704}, "sites": [["Y", "3a", 0, 0, 0], ["Y", "18f", 0.043, 0.1562, 0.3629], ["Co", "3b", 0, 0, 0.5], ["I", "18f", 0.0159, 0.5872, 0.1594], ["I", "18f", 0.0509, 0.1818, 0.8392]], "relaxed_in": "r²SCAN+rVV10", "starting_structure": "a calculated one from the Materials Cloud three-dimensional crystals database, as copied in the data set Massive Atomic Diversity"}, "values": {"electron_mass_mₑ": 2.8, "electron_masses_by_direction_mₑ": {"in the ab plane": 4.6, "along c": 1.6}, "electron_density_of_states_mass_mₑ": 5.4, "effective_density_of_conduction_states_at_300_K_per_cm3": 3.2e+20, "conduction_bottom_at": "zone-boundary point k = (0.5, 0, 0.5)", "distance_to_the_next_conduction_band_eV": 0.23, "hole_mass_mₑ": 3.0, "hole_masses_by_direction_mₑ": {"in the ab plane": 3.1, "along c": 2.7}, "hole_density_of_states_mass_mₑ": 7.9, "effective_density_of_valence_states_at_300_K_per_cm3": 5.6e+20, "valence_top_at": "zone-boundary point k = (0.5, 0.5, 0)", "distance_to_the_next_valence_band_eV": 0.0}, "ground_state": {"method": "r²SCAN+rVV10", "program": "dft", "energy_above_hull_meV_per_atom": 0, "magnetic_order": "none"}, "notes_on_the_results": {"notes": ["The gap of these bands, 0.32 eV, is well under HSE06's with spin–orbit coupling, 0.66, but HSE06 can overstate the gaps of such compounds, so either may be the nearer.", "The remaining notes are on the crystal's structure and ground state.", "The ground state's band edges weren't searched for again with spin–orbit coupling, so its gap with that may be too wide.", "In r²SCAN+rVV10, a gap as narrow as this crystal's is often half the real one, or less."]}, "run_times": {"this_property": ["r²SCAN+rVV10 single point with band energies, 6 runs (20 atoms, 28 k-points): from 10 s (bands at 1 k-point) to 2.7 min (bands at 320 k-points) on 16 vCPUs (AMD EPYC), summing to 7.6 min.", "BoltzTraP2, band interpolation and Boltzmann transport (20 atoms, 6 bands, 409 irreducible k-points): 2 s on 4 vCPUs (AMD EPYC).", "Together these used 2.0 vCPU-hours."]}}